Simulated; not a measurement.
{"formula": "Pt5Ge", "space_group": "C2/m", "property": "electric field gradients and quadrupole couplings", "method": {"name": "r²SCAN", "program": "dft", "known_error": "These runs use's own PAW data, which differ from the ground state's."}, "notes": ["The gradients are for atoms at rest. Vzz is the tensor's principal value of largest size. A coupling is the size of eQVzz/h, for the isotope's tabulated quadrupole moment Q (Stone, IAEA, INDC(NDS)-0833, 2021). A site's number counts its element's sites in the structure's order.", "Spin–orbit coupling is left out, which can move the gradients at and beside Pt. In our tests it moved some heavy elements' by next to nothing, and Bi's in Bi₂Se₃ by over half."], "caution": "Some of these results are doubtful; see the notes after them.", "values": {"sites": {"Pt1": {"Vzz_1e21_V_per_m2": 6.28, "asymmetry": 0.52, "Vzz_axis": "at 43° to its shortest bond (to Ge)"}, "Pt2": {"Vzz_1e21_V_per_m2": 5.65, "asymmetry": 0.29, "Vzz_axis": "towards a neighbouring Ge"}, "Pt3": {"Vzz_1e21_V_per_m2": 10.9, "asymmetry": 0.27, "Vzz_axis": "along a (towards a neighbouring Ge)"}, "Pt4": {"Vzz_1e21_V_per_m2": -7.24, "asymmetry": 0.86, "Vzz_axis": "at 87° to its shortest bond (to Ge)"}, "Ge": {"Vzz_1e21_V_per_m2": 4.25, "asymmetry": 0.55, "isotope": "73Ge", "quadrupole_coupling_size_MHz": 20.1, "highest_NQR_line_MHz": 3.27}}}, "structure": {"cell": {"a": 5.582, "b": 7.629, "c": 8.688, "beta": 96.25}, "sites": [["Pt", "4g", 0, 0.1858, 0], ["Pt", "4i", 0.2554, 0, 0.5081], ["Pt", "4i", 0.3475, 0, 0.8542], ["Pt", "8j", 0.0313, 0.2409, 0.6743], ["Ge", "4i", 0.2259, 0, 0.2059]], "relaxed_in": "r²SCAN", "starting_structure": "a calculated one, made by putting other elements into a structure from the Materials Project or the Crystallography Open Database and relaxing it with the learned potential PET-OMat"}, "ground_state": {"method": "r²SCAN", "program": "dft", "energy_above_hull_meV_per_atom": 16, "magnetic_order": "none"}, "notes_on_the_results": {"notes": ["At Pt2, a coarser mesh of k-points changes the gradient by 12%.", "By Löwdin's projections in the DFT code, Pt1's d orbitals hold 9.04 electrons, and dxy + dx²−y² − (dxz + dyz)/2 − dz² is −0.02, with z along the axis of Vzz; Pt3's d orbitals hold 9.02 electrons, and dxy + dx²−y² − (dxz + dyz)/2 − dz² is +0.11, with z along the axis of Vzz; Pt4's d orbitals hold 9.01 electrons, and dxy + dx²−y² − (dxz + dyz)/2 − dz² is +0.01, with z along the axis of Vzz. These counts move charge from anions to cations, so they compare only between sites with like neighbours, and to about 0.03 electron. A positive imbalance makes Vzz more positive, but uneven p orbitals, which aren't counted, often outweigh it.", "The gradient at Pt1, Pt2, Pt3 and Pt4 is what is left of large parts that cancel.", "At Ge, a coarser mesh of k-points may change the gradient by up to a quarter, or by 0.04 × 10²¹ V/m² where it is small.", "We haven't compared a gradient at Pt1, Pt2, Pt3 and Pt4 with measurement, so the known error doesn't cover it.", "Where the asymmetry is near 1, Vzz's sign and axis say little."]}, "run_times": {"this_property": ["r²SCAN single point with electric field gradients (12 atoms, 1,080 k-points): 32 s on 16 vCPUs (Intel Xeon).", "r²SCAN single point with electric field gradients on a coarser k-mesh as a check (12 atoms, 486 k-points): 68 s on 4 vCPUs (Intel Xeon).", "r²SCAN single point (12 atoms, 486 k-points): 24 s on 16 vCPUs (AMD EPYC).", "Together these used 19 vCPU-minutes."]}}